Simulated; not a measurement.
{"formula": "CuCr(PO4)2", "space_group": "P2_1/m", "property": "phonon spectrum", "method": {"name": "harmonic phonons by finite displacements in r²SCAN+U", "program": "The DFT code for the forces and phonopy 4.13 for the interpolation, with our own scripts for the force constants and sums", "known_error": "In our tests of r²SCAN on magnetic insulators, mostly with a U, the highest optical frequency at Γ, without any longitudinal shift, was typically 1% from the measured one and at worst 35% (17 crystals), and the entropy, which lacks the spins' part, up to 22% too low (4)."}, "notes": ["The force constants are from frozen waves at 8 distinct wavevectors, on a superlattice that is at least 9 Å across.", "On a superlattice under 10 Å across the displacements may be off by 5% or more, since it has few of the long waves on which they rest.", "The sums over the modes are given whether or not the crystal survives to each temperature, and leave out anharmonicity, thermal expansion and the spins' part.", "An instability between the calculated wavevectors could be missed, as could a weak one to a uniform strain.", "The Debye temperature is that of a Debye spectrum with the same mean frequency, and can lie far from the usual one, which rests on the sound waves.", "The dispersion's lines are in the reciprocal axes of the conventional cell, and run from Γ up to the wave that doubles the primitive cell. A point with * is interpolated, which is least sure for the lowest branches, and can make a real mode imaginary. On a superlattice under 10 Å across, a low mode with * can be off by half or more, as one was in our test of HfVGe. Without the LO–TO splitting, its longitudinal modes may be too low at ζ = 0, and any interpolated point is less sure.", "Wavevectors q are in the reciprocal axes of the conventional cell.", "The remaining notes are on the crystal's structure and ground state.", "r²SCAN binds monovalent Cu in oxides too weakly against divalent Cu and the metal, by about 0.1 eV for each Cu atom in our test against measurement. So it makes Cu₂O unstable against CuO and Cu, though the real one is stable.", "r²SCAN+U can choose the wrong magnetic order, or give one to a crystal that really has none."], "caution": "Some of these results are doubtful; see the notes after them.", "structure": {"cell": {"a": 4.685, "b": 5.635, "c": 9.642, "beta": 90.91}, "sites": [["Cu", "2e", 0.0656, 0.25, 0.2275], ["Cr", "2e", 0.4437, 0.25, 0.7292], ["P", "2e", 0.6113, 0.25, 0.4119], ["P", "2e", 0.881, 0.25, 0.9124], ["O", "2e", 0.197, 0.25, 0.8846], ["O", "2e", 0.2903, 0.25, 0.3916], ["O", "2e", 0.68, 0.25, 0.5664], ["O", "2e", 0.8244, 0.25, 0.0656], ["O", "4f", 0.2815, 0.5409, 0.1641], ["O", "4f", 0.2413, 0.5353, 0.6618]], "relaxed_in": "r²SCAN+U (U = 1 eV on Cr)", "starting_structure": "a calculated one from the Alexandria database"}, "values": {"has_imaginary_modes": false, "highest_frequency_cm-1": 1134, "optical_frequencies_at_gamma_cm-1": [84, 117, 152, 162, 162, 164, 165, 187, 191, 194, 195, 210, 220, 220, 239, 252, 264, 269, 279, 285, 286, 303, 307, 313, 329, 337, 338, 341, 348, 376, 381, 386, 394, 400, 402, 427, 438, 481, 487, 509, 518, 518, 527, 538, 546, 553, 554, 564, 566, 615, 628, 643, 660, 871, 880, 885, 889, 910, 916, 919, 927, 1026, 1034, 1065, 1066, 1071, 1076, 1119, 1131], "frequencies_at_zone_boundary_cm-1": {"q = (0, 0, 1/2)": [55, 58, 68, 72, 118, 121, 160, 161, 169, 177, 184, 189, 194, 195, 215, 217, 224, 231, 248, 268, 268, 268, 278, 283, 299, 299, 305, 326, 343, 350, 353, 355, 364, 378, 389, 399, 405, 406, 425, 439, 481, 489, 505, 517, 520, 528, 539, 547, 553, 554, 558, 570, 619, 625, 641, 661, 871, 880, 885, 889, 912, 912, 923, 926, 1026, 1035, 1065, 1067, 1071, 1073, 1119, 1133], "q = (1/2, 0, 1/2)": [98, 103, 110, 126, 135, 152, 169, 174, 175, 176, 197, 210, 210, 210, 227, 229, 238, 243, 250, 252, 256, 258, 261, 267, 292, 298, 311, 326, 334, 335, 336, 340, 366, 367, 377, 392, 396, 410, 440, 460, 481, 509, 513, 518, 525, 529, 534, 537, 546, 552, 559, 578, 613, 620, 646, 666, 861, 867, 883, 888, 909, 912, 921, 928, 1025, 1030, 1069, 1073, 1078, 1078, 1121, 1134], "q = (0, 1/2, 0)": [99, 99, 111, 111, 136, 136, 152, 152, 177, 177, 190, 190, 220, 220, 227, 227, 243, 243, 252, 252, 272, 272, 280, 280, 308, 308, 326, 326, 333, 333, 351, 351, 380, 380, 389, 389, 398, 398, 421, 421, 498, 498, 508, 508, 518, 518, 542, 542, 558, 558, 559, 559, 627, 627, 646, 646, 863, 863, 866, 866, 918, 918, 923, 923, 1031, 1031, 1071, 1071, 1076, 1076, 1123, 1123], "q = (1/2, 0, 0)": [103, 114, 122, 124, 158, 162, 166, 167, 180, 182, 190, 196, 202, 215, 222, 226, 233, 237, 240, 244, 259, 260, 263, 267, 277, 297, 312, 327, 332, 335, 339, 341, 359, 373, 379, 403, 407, 414, 442, 460, 483, 500, 514, 518, 524, 524, 540, 541, 543, 549, 558, 577, 617, 618, 645, 667, 862, 866, 885, 886, 910, 911, 924, 924, 1025, 1030, 1067, 1071, 1079, 1086, 1120, 1133], "q = (0, 1/2, 1/2)": [114, 114, 123, 123, 134, 134, 138, 138, 179, 179, 202, 202, 220, 220, 228, 228, 232, 232, 246, 246, 271, 271, 276, 276, 302, 302, 326, 326, 337, 337, 360, 360, 374, 374, 393, 393, 400, 400, 424, 424, 499, 499, 505, 505, 523, 523, 539, 539, 555, 555, 561, 561, 627, 627, 646, 646, 863, 863, 866, 866, 919, 919, 923, 923, 1030, 1030, 1071, 1071, 1074, 1074, 1123, 1123], "q = (1/2, 1/2, 0)": [127, 127, 144, 144, 171, 171, 180, 180, 189, 189, 200, 200, 208, 208, 214, 214, 241, 241, 246, 246, 255, 255, 262, 262, 277, 277, 326, 326, 332, 332, 345, 345, 358, 358, 402, 402, 411, 411, 431, 431, 497, 497, 518, 518, 519, 519, 537, 537, 549, 549, 558, 558, 621, 621, 653, 653, 873, 873, 881, 881, 919, 919, 921, 921, 1030, 1030, 1078, 1078, 1085, 1085, 1125, 1125], "q = (1/2, 1/2, 1/2)": [130, 130, 135, 135, 154, 154, 171, 171, 194, 194, 198, 198, 218, 218, 224, 224, 241, 241, 247, 247, 255, 255, 275, 275, 279, 279, 315, 315, 338, 338, 342, 342, 368, 368, 389, 389, 403, 403, 430, 430, 500, 500, 517, 517, 522, 522, 538, 538, 547, 547, 562, 562, 619, 619, 654, 654, 873, 873, 881, 881, 919, 919, 922, 922, 1030, 1030, 1079, 1079, 1082, 1082, 1126, 1126]}, "dispersion_cm-1": {"(ζ, 0, 0)": {"ζ = 0": [0, 0, 0, 84, 117, 151, 162, 162, 164, 165, 187, 191, 194, 195, 210, 220, 220, 239, 252, 264, 269, 279, 285, 286, 303, 307, 313, 329, 337, 338, 341, 348, 376, 381, 386, 394, 400, 402, 427, 438, 481, 487, 509, 518, 518, 527, 538, 546, 553, 554, 564, 566, 615, 628, 643, 660, 871, 880, 885, 889, 910, 916, 919, 927, 1026, 1034, 1065, 1066, 1071, 1076, 1119, 1131], "ζ = 1/4*": [58, 68, 107, 125, 133, 149, 163, 163, 167, 184, 185, 194, 197, 209, 216, 222, 231, 238, 245, 253, 253, 262, 277, 283, 294, 301, 314, 326, 329, 339, 339, 343, 374, 381, 381, 396, 404, 407, 435, 451, 482, 493, 510, 518, 518, 525, 539, 547, 550, 552, 556, 572, 616, 622, 647, 664, 866, 873, 886, 888, 910, 914, 921, 926, 1025, 1033, 1065, 1070, 1075, 1081, 1119, 1132], "ζ = 1/2": [103, 114, 122, 124, 158, 162, 166, 167, 180, 182, 190, 196, 202, 215, 222, 226, 233, 237, 240, 244, 259, 260, 263, 267, 277, 297, 312, 327, 332, 335, 339, 341, 359, 373, 379, 403, 407, 414, 442, 460, 483, 500, 514, 518, 524, 524, 540, 541, 543, 549, 558, 577, 617, 618, 645, 667, 862, 866, 885, 886, 910, 911, 924, 924, 1025, 1030, 1067, 1071, 1079, 1086, 1120, 1133]}, "(0, ζ, 0)": {"ζ = 0": [0, 0, 0, 84, 117, 151, 162, 162, 164, 165, 187, 191, 194, 195, 210, 220, 220, 239, 252, 264, 269, 279, 285, 286, 303, 307, 313, 329, 337, 338, 341, 348, 376, 381, 386, 394, 400, 402, 427, 438, 481, 487, 509, 518, 518, 527, 538, 546, 553, 554, 564, 566, 615, 628, 643, 660, 871, 880, 885, 889, 910, 916, 919, 927, 1026, 1034, 1065, 1066, 1071, 1076, 1119, 1131], "ζ = 1/4*": [53, 62, 80, 108, 139, 144, 150, 158, 166, 168, 193, 198, 206, 207, 214, 216, 230, 246, 247, 263, 274, 276, 284, 286, 303, 304, 316, 326, 331, 347, 347, 351, 377, 381, 389, 389, 399, 399, 422, 431, 483, 496, 509, 513, 519, 529, 530, 549, 554, 555, 563, 564, 619, 628, 643, 655, 867, 872, 875, 876, 912, 918, 921, 927, 1028, 1033, 1068, 1070, 1072, 1076, 1120, 1128], "ζ = 1/2": [99, 99, 111, 111, 136, 136, 152, 152, 177, 177, 190, 190, 220, 220, 227, 227, 243, 243, 252, 252, 272, 272, 280, 280, 308, 308, 326, 326, 333, 333, 351, 351, 380, 380, 389, 389, 398, 398, 421, 421, 498, 498, 508, 508, 518, 518, 542, 542, 558, 558, 559, 559, 627, 627, 646, 646, 863, 863, 866, 866, 918, 918, 923, 923, 1031, 1031, 1071, 1071, 1076, 1076, 1123, 1123]}, "(0, 0, ζ)": {"ζ = 0": [0, 0, 0, 84, 117, 151, 162, 162, 164, 165, 187, 191, 194, 195, 210, 220, 220, 239, 252, 264, 269, 279, 285, 286, 303, 307, 313, 329, 337, 338, 341, 348, 376, 381, 386, 394, 400, 402, 427, 438, 481, 487, 509, 518, 518, 527, 538, 546, 553, 554, 564, 566, 615, 628, 643, 660, 871, 880, 885, 889, 910, 916, 919, 927, 1026, 1034, 1065, 1066, 1071, 1076, 1119, 1131], "ζ = 1/4*": [32, 35, 53, 85, 100, 154, 158, 163, 165, 171, 184, 186, 197, 198, 209, 219, 221, 237, 249, 268, 271, 274, 277, 285, 298, 306, 307, 330, 339, 343, 346, 351, 369, 382, 388, 400, 400, 404, 426, 438, 481, 488, 507, 517, 519, 528, 538, 546, 554, 554, 560, 569, 616, 627, 642, 661, 871, 880, 885, 889, 910, 915, 921, 927, 1026, 1035, 1065, 1067, 1070, 1075, 1119, 1132], "ζ = 1/2": [55, 58, 68, 72, 118, 121, 160, 161, 169, 177, 184, 189, 194, 195, 215, 217, 224, 231, 248, 268, 268, 268, 278, 283, 299, 299, 305, 326, 343, 350, 353, 355, 364, 378, 389, 399, 405, 406, 425, 439, 481, 489, 505, 517, 520, 528, 539, 547, 553, 554, 558, 570, 619, 625, 641, 661, 871, 880, 885, 889, 912, 912, 923, 926, 1026, 1035, 1065, 1067, 1071, 1073, 1119, 1133]}}, "density_of_states": {"bin_width_cm-1": 100, "percent_of_modes": [2, 15, 19, 15, 7, 15, 6, 0, 6, 6, 8, 3]}, "mean_frequency_cm-1": 489, "mean_frequency_by_element_cm-1": {"Cu": 217, "Cr": 304, "P": 605, "O": 517}, "debye_temperature_of_the_mean_frequency_K": 938, "widest_gap_cm-1": 194, "branch_groups": [{"branches": 40, "range_cm-1": [0, 460], "kinetic_energy_percent": {"O": 61, "Cu": 14, "Cr": 13, "P": 11}}, {"branches": 12, "range_cm-1": [481, 578], "kinetic_energy_percent": {"O": 78, "P": 17}}, {"branches": 2, "range_cm-1": [613, 628], "kinetic_energy_percent": {"O": 69, "P": 25}}, {"branches": 2, "range_cm-1": [641, 667], "kinetic_energy_percent": {"O": 69, "P": 24}}, {"branches": 4, "range_cm-1": [861, 889], "kinetic_energy_percent": {"O": 64, "P": 36}}, {"branches": 4, "range_cm-1": [909, 928], "kinetic_energy_percent": {"O": 86, "P": 14}}, {"branches": 2, "range_cm-1": [1025, 1035], "kinetic_energy_percent": {"O": 69, "P": 30}}, {"branches": 4, "range_cm-1": [1064, 1086], "kinetic_energy_percent": {"O": 70, "P": 30}}, {"branches": 2, "range_cm-1": [1119, 1134], "kinetic_energy_percent": {"O": 61, "P": 39}}], "zero_point_energy_meV_per_atom": 90.9, "vibrational_free_energy_meV_per_atom": {"50 K": 91, "100 K": 90, "200 K": 84, "298 K": 72, "600 K": 4, "1000 K": -137}, "vibrational_entropy_J_per_K_mol_atoms": {"50 K": 0.5, "100 K": 2.7, "200 K": 8.8, "298 K": 14.5, "600 K": 28.0, "1000 K": 39.6}, "isochoric_heat_capacity_J_per_K_mol_atoms": {"50 K": 1.4, "100 K": 5.5, "200 K": 12.2, "298 K": 16.3, "600 K": 21.7, "1000 K": 23.6}, "isochoric_specific_heat_at_298_K_J_per_g_K": 0.639, "mean_on_site_force_constant_N_per_m": {"Cu": 228, "Cr": 344, "P": 883, "O": 334}, "rms_displacement_along_one_axis_at_298_K_Å": {"Cu": 0.07, "Cr": 0.063, "P": 0.063, "O": 0.08}, "rms_displacement_along_one_axis_at_0_K_Å": {"Cu": 0.039, "Cr": 0.037, "P": 0.039, "O": 0.055}, "rms_displacement_by_axis_at_298_K_Å": {"Cu": {"a": 0.072, "b": 0.072, "c": 0.068}, "Cr": {"a": 0.063, "b": 0.063, "c": 0.062}, "P": {"a": 0.065, "b": 0.065, "c": 0.059}, "O": {"a": 0.079, "b": 0.084, "c": 0.078}}}, "ground_state": {"method": "r²SCAN+U", "program": "dft", "energy_above_hull_meV_per_atom": 53, "magnetic_order": "antiferromagnetic"}, "notes_on_the_results": {"notes": ["With so small a gap the electrons are smeared by 0.15 eV, as a metal's are, which can put some of them across it.", "The band gap in r²SCAN+U is too small for Born charges, so the LO–TO splitting is left out near Γ, and the top of each band of modes may be too low. So may the highest frequency, and any gap between the bands may be too wide or not be real.", "The zone's boundary is listed only where a wave doubles the cell. The softest mode there has 41% of its kinetic energy on O, 22% on Cu, 20% on P and 17% on Cr, and moves the atoms mostly along a.", "The forces are those of its calculated antiferromagnetic order at 0 K.", "The remaining notes are on the crystal's structure and ground state.", "The crystal's relaxation moved far from the starting structure.", "The crystal has moments on Cu, which has no U, and in our tests on such compounds so narrow a gap in r²SCAN+U was typically a seventh of HSE06's."]}, "run_times": {"this_property": ["r²SCAN+U single point, 183 runs (spin-polarised): from 71 s (48 atoms, 96 k-points) to 18 min (96 atoms, 48 k-points) on 16 vCPUs, summing to 13 h.", "phonopy, phonon spectrum and thermal properties from given force constants (24 atoms): 3 s on 4 vCPUs (AMD EPYC).", "phonopy, phonon density of states from given force constants (24 atoms): 3 s on 4 vCPUs (AMD EPYC).", "phonopy, phonon dispersion from given force constants (24 atoms): 2 s on 4 vCPUs (AMD EPYC).", "Together these used 211 vCPU-hours."]}}